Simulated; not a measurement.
{"property": "capture of carriers at a defect's level", "host": "wurtzite AlN", "formula": "AlN", "space_group": "P6_3mc", "defect": "B on a site of Al next to Zr on a site of Al", "symbol": "B_Al–Zr_Al", "level": "(+1/0)", "series": ["Capture at the levels of B_Al–Zr_Al in wurtzite AlN", "Capture at the (+1/0) level of B_Al in wurtzite AlN, alone and with a neighbouring defect", "Capture at the (+1/0) level of Zr_Al in wurtzite AlN, alone and with a neighbouring defect"], "method": "Every value is calculated by DFT, and not measured, in our plane-wave PAW DFT code. Each is under its method's name: the screened hybrid HSE06; DD-r²SCAN, which is r²SCAN with a share of 1/ε∞ = 0.236 of unscreened exact exchange; the middle-range hybrid HISS; or plain r²SCAN, whose gap is too narrow. The cell has 160 sites, on r²SCAN's lattice, with one mean-value k-point and smooth cutoffs centred on 480 eV (HSE06 and HISS) and 510 eV (DD-r²SCAN and r²SCAN). Each charge's start came from a search of many sites, shapes and spins in r²SCAN and HSE06, on an earlier build. HSE06 relaxed those starts. To find two states that a downhill path joins, one charge's structure is then given the other charge and relaxed. Each method relaxed both states at those spins, and followed each along the line through the minima, with closed shells kept unpolarised. Lower electronic states were searched for at both minima's structures, and not at the other points. The points take a looser SCF tolerance than the default, which moved a test's energy by under 0.2 meV. Where the carrier leaves its orbital on the defect, the difference of the two curves is extended as a straight line. Levels have Kumagai and Oba's correction (Phys. Rev. B 89, 195205), and count from that method's own band edges. The ions beyond the cell are added, as a second vibration that a point charge displaces, to the relaxation energies, Huang–Rhys factors, light, barriers and cross-sections. Cross-sections follow Alkauskas, Yan and Van de Walle (Phys. Rev. B 90, 075202), on each method's anharmonic curves. All take HSE06's electron–phonon coupling with the bands within 26 meV of the edge, uncorrected for the cell's charge, and a point charge's Sommerfeld factor at HSE06's harmonic mean mass. That analysis is by our own code. There is no spin–orbit coupling, dispersion term, vibrational entropy or narrowing of the gap by vibrations.", "lab_check": {"result": "This kind missed most of the marks that were set before it was compared with measurements. Only its levels passed. The figures are HSE06's, mostly for Si, Ge and GaN, and no gate oxide or silicon nitride was checked.", "levels": "Passed in HSE06 and DD-r²SCAN, and missed in the other two. 55 of 57 were found, and missed by 0.13 eV on average (10% of the gap), and by up to 0.67. DD-r²SCAN's missed by 0.13, HISS's by 0.18 and r²SCAN's by 0.28. Differences within a host missed by 0.14 eV, which is 90% of their mean size, though those over 0.2 eV had the right sign in 93% of pairs. The only three in oxides (Ga₂O₃ and ZnO) were all about 0.4 eV too shallow (34 to 71% of their depth). HSE06's gaps of GaN and AlN are 8% too narrow, and the other hybrids' 5 to 16% too wide. Oxides' gaps may be further off.", "relaxation_energies": "Missed. 20 were too large by 0.17 eV on average (53% of the measured mean), as an offset and not a factor, and the other hybrids' were larger still. In GaN about 0.07 eV of that comes from how the measured ones are defined. Changes within a host were good to 28%, and those over 0.1 eV had the right sign in 96% of pairs. Ten phonon energies were 37% too low, largely as they leave out the ions beyond the cell.", "light": "Missed. All 16 energies were too low, by 0.45 eV on average (17%; DD-r²SCAN's missed by 12% and HISS's by 11%) and by up to 1.3 in ZnO, though changes over 0.2 eV within a host all had the right sign. Ten widths in GaN were within 11% on average, but their order was unreliable.", "cross_sections": "Missed badly. 30 of 44 got a value. The 16 that release under three times their relaxation energy were off by a median factor of 10, and by up to 10⁵. The other 14 were off by a median factor of about 6,000, and by up to 10¹⁰ or more, nearly all too low, as were all 7 at attractive centres.", "barriers": "Missed. The cross-sections' own had a value for only 11, which missed by 0.02 eV on average, or as much as their size. Of the 16 classical barriers on the curves, 8 were under 0.1 eV, and the rest were 0.12 to 2.3 eV. So a high barrier or a small cross-section here doesn't show that the real capture is slow."}, "known_error": "A random sample, of 69 levels of 25 defects, was repeated in HSE06 in a cell about twice as large, at one k-point. In gaps over 2 eV the levels moved by 0.3% of the gap on average, the relaxation energies by 1.5% of their mean and the barriers by 5% of theirs. In narrower gaps those were 1.3%, 7% and 27%, the last mostly in a few cases. Cross-sections typically moved under twofold, but at worst by over 10⁵ (in Ge). By the later, fuller set of those repeats, about one in nine distances between the minima, and one in seven Huang–Rhys factors, moved by 10% or more. Searching 26 crossings in all coordinates changed their barriers by about 20% of their mean, and lowered 5 by over 0.1 eV. In a small cell, VASP's HSE06 repeated 172 sums of the two relaxation energies to 0.3% of their mean in the wider gaps, and to 0.5% in the narrower. In one more it ended in another electronic state, and was 55% higher. A barrier that rests on an extended curve is rough. Searching 61 defects again, with three times the random moves, found a lower state at 7 of their 183 stable charges (4%).", "definitions": "Q is the mass-weighted distance along the straight line from the higher charge's minimum (x = 0) to the lower's (x = 1). A charge's relaxation energy is its energy at the other's structure above its own minimum. Its phonon energy is from the cell's curvature along Q about that minimum, and its Huang–Rhys factor counts the phonons in its relaxation. A barrier on the curves is the least classical energy at which the two states meet, with the carrier at its band's edge. Tunnelling or a crossing off the line can make a real activation energy far lower, and a repulsive centre's field adds to it. Marcus's is (released − λ)²/4λ, for the mean relaxation energy λ, where the two are within twofold. A capture is inverted if it releases more than the final charge's relaxation energy. Light's energies are vertical ones, between the level and that band's edge. They're given where they lie in the gap and both charges keep the carrier on the defect, and don't show that it glows. A width is at half height, for a Gaussian. It takes one vibration along the line for all those in the cell, and so is narrower than they would give wherever soft and stiff ones both take part. A cross-section is for direct capture by many phonons alone, into one final structure, and is the coefficient over √(3kT/m), with the density-of-states mass. It leaves out capture through excited or hydrogen-like states, other vibrations, Auger capture and light, so a real one can be far larger. The carrier is taken to be in its band, though many oxides trap holes by themselves. A host's atom between the sites, with an empty site beside it, has sometimes just swung aside by about 1 Å, with its bonds whole. A small v is a vacancy.", "band_gap_eV": {"HSE06": 5.59, "DD-r²SCAN": 6.65, "HISS": 6.62, "r²SCAN": 4.91}, "level_above_valence_band_eV": {"HSE06": 4.34, "DD-r²SCAN": 4.85, "HISS": 4.83, "r²SCAN": 3.8}, "distance_between_the_minima_u½Å": {"HSE06": 1.35, "DD-r²SCAN": 1.36, "HISS": 1.34, "r²SCAN": 1.36}, "longest_move_of_an_atom_Å": {"HSE06": 0.11, "DD-r²SCAN": 0.11, "HISS": 0.11, "r²SCAN": 0.1}, "part_of_each_relaxation_energy_from_ions_beyond_the_cell_eV": 0.2, "states": [{"charge": 1, "net_spin_μB": 0, "structure_in_HSE06": "One B lies on a 4-fold site of Al, with 4 N at 1.63 to 1.69 Å. One Zr lies on a 4-fold site of Al, with 5 N at 2.02 to 2.86 Å. Those two atoms are 3.13 Å apart.", "relaxation_energy_eV": {"HSE06": 0.77, "DD-r²SCAN": 0.82, "HISS": 0.83, "r²SCAN": 0.78}, "phonon_energy_meV": {"HSE06": 52, "DD-r²SCAN": 53, "HISS": 55, "r²SCAN": 51}, "Huang_Rhys_factor": {"HSE06": 13.0, "DD-r²SCAN": 13.0, "HISS": 13.0, "r²SCAN": 13.0}}, {"charge": 0, "net_spin_μB": 1, "structure_in_HSE06": "One B lies on a 4-fold site of Al, with 4 N at 1.59 to 1.72 Å. One Zr lies on a 4-fold site of Al, with 5 N at 2.08 to 2.77 Å. Those two atoms are 3.15 Å apart.", "relaxation_energy_eV": {"HSE06": 0.75, "DD-r²SCAN": 0.8, "HISS": 0.81, "r²SCAN": 0.74}, "phonon_energy_meV": {"HSE06": 51, "DD-r²SCAN": 53, "HISS": 54, "r²SCAN": 51}, "Huang_Rhys_factor": {"HSE06": 12.0, "DD-r²SCAN": 13.0, "HISS": 13.0, "r²SCAN": 12.0}}], "electron_capture": {"reaction": "B_Al–Zr_Al(+1) + e⁻ → B_Al–Zr_Al(0)", "centre": "attractive", "energy_released_eV": {"HSE06": 1.25, "DD-r²SCAN": 1.8, "HISS": 1.79, "r²SCAN": 1.11}, "barrier_on_the_curves_eV": {"r²SCAN": 0.06}, "Marcus's_barrier_eV": {"HSE06": 0.08, "DD-r²SCAN": 0.3, "HISS": 0.28, "r²SCAN": 0.04}, "emitted_light_eV": {"HSE06": 0.51, "DD-r²SCAN": 1.0, "HISS": 0.98, "r²SCAN": 0.37}, "its_width_at_0_K_eV": {"DD-r²SCAN": 0.54, "HISS": 0.55}, "absorbed_light_that_frees_the_carrier_eV": {"HSE06": 2.02, "DD-r²SCAN": 2.62, "HISS": 2.62, "r²SCAN": 1.89}, "doubts_on_the_cross_section": "An attractive centre often captures much faster through its hydrogen-like states.", "direct_multiphonon_cross_section_at_300_K_cm²": {"HSE06": 1.5e-15, "DD-r²SCAN": 2.2e-17, "HISS": 3.3e-17, "r²SCAN": 3.3e-15}, "its_range_among_the_hybrids_in_decades": 1.8, "in_HSE06": {"coupling_eV_per_u½Å": 0.018, "coupling_taken_at": "B_Al–Zr_Al(0)", "Sommerfeld_factor_at_300_K": 11.0, "coefficient_at_300_K_cm³_per_s": 3.2e-08, "cross_section_cm²": {"150 K": 2.4e-15, "450 K": 1.3e-15}, "its_activation_energy_near_300_K_eV": -0.01}}, "hole_capture": {"reaction": "B_Al–Zr_Al(0) + h⁺ → B_Al–Zr_Al(+1)", "centre": "neutral", "energy_released_eV": {"HSE06": 4.34, "DD-r²SCAN": 4.85, "HISS": 4.83, "r²SCAN": 3.8}, "barrier_on_the_curves_eV": {"HSE06": "over 2.5", "DD-r²SCAN": "over 2.5", "HISS": "over 2.5", "r²SCAN": "over 2.5"}, "Marcus's_barrier_eV": {"HSE06": "over 2.5", "DD-r²SCAN": "over 2.5", "HISS": "over 2.5", "r²SCAN": "over 2.5"}, "emitted_light_eV": {"HSE06": 3.57, "DD-r²SCAN": 4.03, "HISS": 4.0, "r²SCAN": 3.02}, "its_width_at_0_K_eV": {"HSE06": 0.54, "DD-r²SCAN": 0.55, "HISS": 0.56, "r²SCAN": 0.54}, "absorbed_light_that_frees_the_carrier_eV": {"HSE06": 5.09, "DD-r²SCAN": 5.65, "HISS": 5.64, "r²SCAN": 4.53}, "doubts_on_the_cross_section": "In HSE06 the capture releases over three times its relaxation energy, where one vibration gives far too little, and other routes usually take over.", "direct_multiphonon_cross_section_at_300_K_cm²": {"HSE06": "under 1e-24", "DD-r²SCAN": "under 1e-24", "HISS": "under 1e-24", "r²SCAN": "under 1e-24"}, "in_HSE06": {"coupling_eV_per_u½Å": 0.012, "coupling_taken_at": "B_Al–Zr_Al(+1)", "Sommerfeld_factor_at_300_K": 1.0}}, "agreement_between_methods": {"the_level_lies": {"in the gap's upper half": "HSE06, DD-r²SCAN, HISS and r²SCAN"}, "the_lower_barrier_on_the_curves_is": {"the electron's": "HSE06, DD-r²SCAN, HISS and r²SCAN"}, "the_electron's_capture_is": {"inverted": "HSE06, DD-r²SCAN, HISS and r²SCAN"}, "the_hole's_capture_is": {"inverted": "HSE06, DD-r²SCAN, HISS and r²SCAN"}, "range_of_λ_among_the_hybrids_as_percent_of_its_mean": 8}, "atoms_in_HSE06": {"orbital_that_takes_the_carrier": "By Löwdin's projections at x = 0.5 and one k-point, which can make like atoms differ, it has 68% on Zr1 (mostly d), and 2% on the half of the atoms that is furthest from the defect.", "bonds_and_near_distances_that_change_most_Å_from_+1_to_0": ["N7–Zr1 2.059 → 2.170", "N8–Zr1 2.856 → 2.766", "N5–Zr1 2.022 → 2.106", "N3–B1 1.671 → 1.588", "N3–Zr1 2.063 → 2.109", "N6–Al1 1.898 → 1.854"], "columns": "atom | place at x = 0, in Å from the defect's middle | move to x = 1, in Å | moments at x = 0 and 1, in μB | Bader charges likewise", "nearest_atoms": ["B1 | 1.56 -0.01 0.07 | 0.01 -0.02 0.01 | 0.00 0.01 | 2.17 2.18", "Zr1 | -1.56 0.01 -0.07 | -0.01 -0.05 -0.09 | 0.00 0.55 | 2.35 1.98", "N1 | 2.89 -0.77 -0.47 | 0.03 0.00 0.01 | 0.00 0.00 | -2.39 -2.40", "N2 | 1.50 0.00 1.72 | 0.01 0.00 0.02 | 0.00 0.00 | -2.40 -2.40", "N3 | 0.25 -0.86 -0.53 | 0.09 0.01 0.02 | 0.00 0.03 | -2.18 -2.28", "N4 | 1.49 1.59 -0.48 | 0.01 0.01 0.00 | 0.00 0.00 | -2.38 -2.38", "N5 | -1.62 1.96 -0.60 | 0.00 0.05 -0.03 | 0.00 0.03 | -2.25 -2.33", "N6 | -3.29 -0.95 -0.59 | -0.09 -0.02 0.01 | 0.00 0.02 | -2.27 -2.33", "N7 | -1.62 0.01 1.99 | 0.00 -0.03 0.02 | 0.00 0.03 | -2.27 -2.35", "N8 | -1.60 0.00 -2.92 | -0.01 0.03 0.00 | 0.00 0.02 | -2.47 -2.49", "Al1 | -4.80 0.02 0.04 | -0.01 0.01 0.01 | 0.00 0.01 | 2.48 2.48"]}, "curves_in_HSE06": {"columns": "x | Q in u½Å | the cell's energy in eV above its own minimum, of B_Al–Zr_Al(+1) | of B_Al–Zr_Al(0). Brackets mark a point that the curve leaves out, as one charge's electrons are changing their state there or before it, and a dash one that wasn't obtained.", "points": ["-2.06 | -2.77 | 2.609 | –", "-1.52 | -2.05 | 1.407 | (2.970)", "-1.01 | -1.36 | 0.606 | (2.063)", "-0.49 | -0.66 | 0.143 | 1.188", "0.00 | 0.00 | 0.000 | 0.545", "0.25 | 0.34 | 0.036 | 0.309", "0.50 | 0.67 | 0.144 | 0.139", "0.75 | 1.01 | 0.323 | 0.035", "1.00 | 1.35 | 0.572 | 0.000", "1.50 | 2.02 | 1.281 | 0.143", "2.03 | 2.73 | 2.319 | 0.603", "2.56 | 3.45 | 3.676 | 1.403", "3.12 | 4.20 | 5.419 | 2.604"]}, "host_crystal": {"primitive_cell_Å": ["3.1071 0.0000 0.0000", "-1.5536 2.6908 0.0000", "0.0000 0.0000 4.9789"], "supercell_matrix": [[-4, 0, 0], [1, -2, 2], [2, 5, 0]], "nearest_image_Å": 12.4, "means_over_directions_in_r²SCAN": {"optical_permittivity": 4.24, "static_permittivity": 8.23, "mean_longitudinal_optical_phonon_meV": 113}, "masses_of_one_band_and_valley_in_HSE06": {"electron": {"density_of_states": 0.3, "harmonic_mean": 0.3}, "hole": {"density_of_states": 1.6, "harmonic_mean": 0.64}}}, "run_times": ["HSE06 relaxation and search for lower electronic states in our DFT code, 3 runs (160 atoms): 17 to 32 s each on one H100.", "HSE06 in our DFT code: both charges' relaxations, the points of both curves, and the searches for lower electronic states (160 atoms): 183 s on one H100.", "HSE06 relaxation of the perfect supercell, and band edges in the primitive cell, in our DFT code (160 atoms): 16 s on one H200.", "HSE06 electron–phonon couplings with the band edges in our DFT code (160 atoms): 84 s on one H100.", "DD-r²SCAN in our DFT code: both charges' relaxations, the points of both curves, and the searches for lower electronic states (160 atoms): 164 s on one H100.", "DD-r²SCAN relaxation of the perfect supercell, and band edges in the primitive cell, in our DFT code (160 atoms): 17 s on one H200.", "HISS in our DFT code: both charges' relaxations, the points of both curves, and the searches for lower electronic states (160 atoms): 217 s on one H100.", "HISS relaxation of the perfect supercell, and band edges in the primitive cell, in our DFT code (160 atoms): 34 s on one H200.", "r²SCAN in our DFT code: both charges' relaxations, the points of both curves, and the searches for lower electronic states (160 atoms): 463 s on 32 vCPUs (AMD EPYC 9755).", "r²SCAN relaxation of the perfect supercell, and band edges in the primitive cell, in our DFT code (160 atoms): 12 s on one H200."]}